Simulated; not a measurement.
{"formula": "MgFeF4", "space_group": "C2/c", "property": "vacancy", "of": {"defect": "Fe vacancy", "charge": 0}, "method": {"name": "r²SCAN+U (U = 2.5 eV on Fe) supercell, relaxed in a fixed cell", "program": "dft", "known_error": ""}, "notes": ["It is in an antiferromagnetic supercell of 96 atoms that repeats every 10.1 Å.", "With a U, the energy of elemental Fe has a shift that is fitted to measured formation enthalpies.", "In the compound the chemical potential of Fe is at most its element's, and wherever it is lower, the vacancy costs less by as much.", "Only the neutral defect was calculated, though in a crystal with a gap a charged one may cost less.", "The remaining notes are on the crystal's structure and ground state.", "In our tests on five chlorides and bromides, the gap in r²SCAN with a U was up to 1.5 eV too narrow. We have tested no fluoride, whose gap may be several eV too narrow.", "r²SCAN+U can choose the wrong magnetic order, or give one to a crystal that really has none."], "caution": "The crystal's structure or ground state is in some doubt; see the notes after the results.", "structure": {"cell": {"a": 6.861, "b": 10.843, "c": 4.915, "beta": 132.74}, "sites": [["Mg", "4e", 0, 0.0867, 0.25], ["Fe", "4e", 0, 0.654, 0.25], ["F", "8f", 0.1842, 0.2032, 0.1834], ["F", "8f", 0.2337, 0.0432, 0.7853]], "relaxed_in": "r²SCAN+U (U = 2.5 eV on Fe)", "starting_structure": "a calculated one from the Alexandria database"}, "values": {"formation_energy_with_its_atom_put_in_its_element_eV": 3.18, "element_as": "Fe's fitted energy", "change_of_net_moment_muB": 2.0}, "ground_state": {"method": "r²SCAN+U", "program": "dft", "energy_above_hull_meV_per_atom": 53, "magnetic_order": "antiferromagnetic", "kind_of_order_is_decided_in_this_method": false}, "notes_on_the_results": {"notes": ["Relaxing moves the nearest atoms: 6 F by 0.15 to 0.25 Å outwards. The distances that shorten by 0.4 Å or more, to under 3.6 Å, are 2 F–F from 3.41 to 2.99 Å.", "The crystal's gap in r²SCAN+U is 3.28 eV, and the vacancy leaves 6.0 empty states in it, about 0.6 eV above the valence band, and 4.0 empty states in it, about 1.4 eV above the valence band. Further empty levels lie down to about 0.2 eV under the conduction band.", "If Fe's charge in the crystal is +2, as was assumed, its vacancy leaves two holes. A U can hold them on single atoms, so relaxations were started with them on chosen atoms, and with none chosen. In the lowest, they go mainly to 2 Fe at 3.3 Å from the empty site. The moment within those atoms' spheres is 4.0 μB, against 3.5 in the crystal. Every start ended in that state. No start put a lone hole on a single anion. Other placements may be lower.", "A learned potential (PET-OMat) gave DFT its first guess, and found no other low minimum by pushing the atoms around this vacancy. Four further starting structures for DFT had a new bond between two of the vacancy's anions, or one anion moved into the empty site. Those gave no clearly lower form.", "The remaining notes are on the crystal's structure and ground state.", "The magnetic order is undecided, since the lowest states are too close to rank with confidence."]}, "run_times": {"this_property": ["The learned potential PET-OMat, relaxations of a supercell with a vacancy (95 atoms, 1 defect position): 56 s on 16 vCPUs (AMD EPYC).", "r²SCAN+U relaxation in a fixed cell, 16 runs (6 k-points, spin-polarised): from 81 s (96 atoms, 5 steps) to 10 min (95 atoms, 15 steps) on 16 vCPUs (Intel Xeon), summing to 1.7 h.", "r²SCAN+U single point (24 atoms, 24 k-points, spin-polarised): 36 s on 4 vCPUs (Intel Xeon).", "r²SCAN+U single point, 2 runs (spin-polarised): 39 s (24 atoms, 64 k-points) and 1.9 min (95 atoms, 16 k-points) on 16 vCPUs (Intel Xeon).", "Together these used 28 vCPU-hours.", "Its runs, timed or not, include those on the perfect crystal, but not any shared ones behind its element's energy."]}}